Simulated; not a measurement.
{"formula": "ZnAlON", "space_group": "Pmc2_1", "property": "surface energy and band edges", "of": {"face": "(0 1 1)", "terminations": ["O, with Al at 0.61 Å beneath it as cut", "Zn, with O at 0.21 Å beneath it as cut"]}, "method": {"name": "r²SCAN on a slab", "program": "dft"}, "notes": ["The cut breaks 8.5 Zn–O (2.11 Å), 4.2 Al–O (1.83 Å) and 4.2 Zn–N (1.97 Å) bonds per nm², for the two new faces together.", "The slab's two sides differ, so its energy and stress are their means, and any pair of numbers is in the order of the terminations.", "The slab is bare and stoichiometric. A learned potential (PET-OMat) chose its cut.", "The remaining notes are on the crystal's structure and ground state.", "The gap of an oxide of Zn, Cd, In or tetravalent Sn in r²SCAN is often half the real one."], "caution": "Some of these results are doubtful; see the notes after them.", "structure": {"cell": {"a": 3.146, "b": 5.514, "c": 5.084}, "sites": [["Zn", "2a", 0, 0.1504, 0], ["Al", "2b", 0.5, 0.3352, 0.4872], ["O", "2b", 0.5, 0.3609, 0.8456], ["N", "2a", 0, 0.1899, 0.3849]], "relaxed_in": "r²SCAN", "starting_structure": "a calculated one from the Open Quantum Materials Database", "slab": {"atoms": 40, "thickness_A": 18.7, "surface_cell": {"a": 3.15, "b": 7.5, "gamma": 90.0}}}, "values": {"mean_surface_energy_J_per_m2": null, "ionisation_energy_eV": null, "electron_affinity_eV": null}, "ground_state": {"method": "r²SCAN", "program": "dft", "energy_above_hull_meV_per_atom": 0, "magnetic_order": "none"}, "notes_on_the_results": {"notes": ["As cut, the slab has an electric field inside, from a polar cut or from charge that passes between its sides, and it wasn't relaxed. Another termination of this face needn't have one. Such a field tilts a slab's levels, and makes its energy depend on its thickness. So its figures are unreliable, and none is given as a value."], "on_the_method": {"known_error": "None applies, since it gives no value."}}, "run_times": {"this_property": ["The learned potential PET-OMat, first guess at the structure, which DFT may not use (8 atoms): 7 s on 4 vCPUs (AMD EPYC).", "The learned potential PET-OMat, screening and relaxations of candidate slabs, 4 runs (at most 128 atoms): from 42 s (1 face) to 6.1 min (13 faces) on 16 vCPUs, summing to 8.6 min.", "r²SCAN relaxation in a fixed cell, 6 runs (cell with vacuum): from 11 s (24 atoms, 24 k-points, 4 steps) to 21 s (48 atoms, 12 k-points, 5 steps) on 16 vCPUs (AMD EPYC), summing to 1.7 min.", "r²SCAN single point, 13 runs: from 8 s (8 atoms, 140 k-points) to 38 s (32 atoms, 16 k-points, cell with vacuum) on 4 vCPUs (AMD EPYC), summing to 4.4 min.", "r²SCAN single point, 10 runs: from 18 s (48 atoms, 16 k-points, cell with vacuum) to 2.6 min (80 atoms, 72 k-points, cell with vacuum) on 16 vCPUs (AMD EPYC), summing to 9.1 min.", "r²SCAN single point with band energies, 3 runs (cell with vacuum): from 27 s (48 atoms, 16 k-points, bands at 22 k-points) to 29 s (32 atoms, 28 k-points, bands at 37 k-points) on 16 vCPUs (AMD EPYC), summing to 84 s.", "r²SCAN single point with band energies (8 atoms, 108 k-points, bands at 1 k-point): 6 s on 4 vCPUs (AMD EPYC).", "HSE06 single point with band energies (8 atoms, 108 k-points, bands at 4 k-points): 15 s on 16 vCPUs (AMD EPYC).", "HSE06 single point, 3 runs (cell with vacuum): from 49 s (24 atoms, 12 k-points) to 3.8 min (32 atoms, 6 k-points) on 16 vCPUs (AMD EPYC), summing to 5.4 min.", "Together these used 7.3 vCPU-hours.", "These runs were for 6 cuts of its faces together."]}}